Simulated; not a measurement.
{"formula": "La3Rh3Ga8", "space_group": "C2/m", "property": "orbital make-up of the electronic states", "method": {"name": "r²SCAN, with Löwdin's projections of the states", "program": "our DFT code", "known_error": "In our tests on 61 crystals, our DFT code and VASP agreed within 0.05 eV on a centre and 1 point on a share nine times in ten, but another choice of orbitals often changes a share by 10 to 60% of itself, and typically moves a centre by 0.1 eV, or by 0.3 for an early metal's d and 0.7 for a metal's p."}, "notes": ["Our DFT code projects the states on free atoms' orbitals, made orthogonal by Löwdin's method, and our own script averages over energy, so counts and shares are approximate.", "A shell's centre is the mean energy of the middle 80% of its filled states, over all its element's atoms, and its marks are the means around their 10% and 90% points. Its count includes its share of the bonds, so a formally empty shell has one too.", "Energies are from the Fermi level, and states are counted down to −12 eV, or −17 for La 5d, Ga 4s and Ga 4p. A shell may have gaps between its marks, so its centre is a mean and needn't be a level. Weight in a distant band can pull a mark far out, and the centre too.", "Densities of states are of both spins, and are converged to about 5%, except beside narrow peaks and in dips. Those at the Fermi level are averaged over about 0.1 eV, so beside a steep edge they take in its tail.", "The rest of the states lies in shells that aren't named, such as most elements' outer s, or in no orbital, as between the atoms. Most metals' empty p shells aren't projected on, so their neighbours' counts and shares take in part of that weight.", "The d shell of La is wide enough to take in part of the neighbours' states, so its weight in the filled states and at the Fermi level can be too high.", "The f shell of La is empty in the free atom, so its count is mixed in from other states, and its weight in the filled states and at the Fermi level depends much on the projection."], "structure": {"cell": {"a": 16.06, "b": 4.467, "c": 8.839, "beta": 121.91}, "sites": [["La", "2a", 0, 0, 0], ["La", "4i", 0.2892, 0, 0.3102], ["Rh", "2c", 0, 0, 0.5], ["Rh", "4i", 0.3299, 0, 0.9957], ["Ga", "4i", 0.1298, 0, 0.4173], ["Ga", "4i", 0.143, 0, 0.8485], ["Ga", "4i", 0.3522, 0, 0.7328], ["Ga", "4i", 0.4887, 0, 0.3148]], "relaxed_in": "r²SCAN", "starting_structure": "a calculated one from the Alexandria database"}, "values": {"filled_shells": {"La 5d": {"electrons_per_atom": 2.2, "centre_eV": -2.74, "lower_mark_eV": -6.9, "upper_mark_eV": -0.5}, "La 4f": {"electrons_per_atom": 0.2, "centre_eV": -1.62, "lower_mark_eV": -4.6, "upper_mark_eV": -0.2}, "Rh 4d": {"electrons_per_atom": 8.3, "centre_eV": -2.4, "lower_mark_eV": -4.1, "upper_mark_eV": -1.1}, "Ga 4s": {"electrons_per_atom": 1.1, "centre_eV": -6.44, "lower_mark_eV": -8.8, "upper_mark_eV": -2.6}, "Ga 4p": {"electrons_per_atom": 2.0, "centre_eV": -3.02, "lower_mark_eV": -8.1, "upper_mark_eV": -0.6}}, "states_at_the_fermi_level_per_eV_per_atom": 0.33, "mean_states_per_eV_per_atom_in_ranges_from_the_fermi_level": {"−1.5 to 0 eV": 0.57, "−0.3 to 0 eV": 0.45, "0 to 0.3 eV": 0.3, "0 to 1.5 eV": 0.46}, "shares_at_the_fermi_level_percent": {"Ga 4p": 38, "La 5d": 26, "Rh 4d": 22, "Ga 4s": 6, "La 4f": 5, "the rest": 4}, "states_at_the_fermi_level_per_eV_per_atom_of_its_element": {"La 5d": 0.39, "La 4f": 0.069, "Rh 4d": 0.33, "Ga 4s": 0.032, "Ga 4p": 0.22}}, "ground_state": {"method": "r²SCAN", "program": "our DFT code", "energy_above_hull_meV_per_atom": 77, "magnetic_order": "none"}, "notes_on_the_results": {"notes": ["Within 1.5 eV of the Fermi level the density of states, per eV and atom and averaged over about 0.1 eV, is highest (0.72) at −1.25 eV. Within 1.5 eV of the Fermi level it is lowest (0.25) at +0.45 eV."]}, "run_times": {"this_property": ["Our DFT code, r²SCAN single point with density of states (14 atoms, 9×9×9 k-mesh, 17×17×17 k-mesh for the density of states): 6.5 min on 16 vCPUs (Intel Xeon)."]}}